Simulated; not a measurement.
{"material": "TiN(001) on YOF(0001) (rhombohedral oxyfluoride structure)", "family": "metal films on oxides and halides", "design": {"metal": "TiN(001)", "substrate": "YOF(0001)"}, "interface": "TiN(001) on YOF(0001) (rhombohedral oxyfluoride structure)", "metal_structure": "rock salt", "model": "A clean film on a clean face, at 0 K. It is strained to a common cell with at least six of its atoms to a layer, and never to a smaller one or a multiple of that, even where the two lattices match, so it usually meets the face at many different sites. The work of adhesion is the work to part them, or twice the metal's surface energy if that is less. The contact angle follows from it by the Young–Dupré equation.", "method": "r²SCAN+rVV10 with PAW at 450 eV, in the DFT code. The learned potential PET-MAD searched for the face's reconstruction and the film's placing, and DFT relaxed the lowest that it found, with the ceramic's lower half held and the film's outer layers rigid. There is no dipole correction. Each material's crystal and surface energy, and an insulator's band edges, were calculated once beforehand, and aren't among this design's timed runs.", "check_against_measurements": {"summary": "The work of adhesion was compared with published wetting, mostly read at second hand (Harding 1970, Ogino 1973, Li 1992, Gladkikh 2015, and others). Nearly all is of liquid drops, whose works were divided by 0.78, the median ratio of the liquids' measured tensions to the calculated surface energies. On 46 pairs, changes were 0.73 J/m² off, against 0.84 for predicting none, but changes of substrate alone were no better than predicting none, and Fe, Co and Ni on silica came out about 1 J/m² too low. So the least change is supported only for a change of metal. A single contact angle, fitted to all pairs, does better, at 0.60. Pairs that reacted in the laboratory were left out, though some are allowed here, such as Ti on MgO. The angle was not scored, and the height and the barrier are unchecked. Three pairs that were found later, on Y₂O₃ and BaTiO₃, were missed by 0.4 to 0.6 J/m², and leave those figures nearly as they are. Only 16 of the listed crystals were compared, so the rest are unchecked, as are films of Sb, Bi and compounds.", "properties": {"work of adhesion": {"bar": "missed, with an error in a change of 0.73 J/m² where at most 0.45 was allowed, and 73% of signs right where 80% were needed", "least_change_taken_as_resolved": "0.8 J/m²"}}, "failed": {"a work of adhesion's change between two substrates": "an error in a change of 0.68 J/m², against a bar of 0.45 and 0.60 for predicting no change"}}, "known_limit": "The work to part is the strained film's, while the metal's surface energy is the unstrained one. The contact angle, the cap on the work of adhesion and any interface energy therefore mix the two, and may be biased where the strain changes the film's area by over 5%, as it does in this cell. The size of that bias wasn't calculated.", "warnings": ["The film is perfectly ordered, and none of its elements is let gather at a face. Its contact angle is only formal."], "work_of_adhesion_J_per_m2": 0.47, "work_to_part_J_per_m2": 0.47, "work_to_part_before_sides_relax_J_per_m2": 0.61, "work_to_part_by_PET_MAD_J_per_m2": 0.39, "given_back_as_sides_relax_J_per_m2": {"film": 0.05, "ceramic": 0.09}, "contact_angle_degrees": 138, "metal_surface_energy_J_per_m2": 1.78, "ceramic_surface_energy_mean_of_both_faces_J_per_m2": 0.68, "first_layer_above_highest_ceramic_atom_angstrom": 2.29, "first_layer_to_nearest_ceramic_atom": {"N–F": {"least_angstrom": 2.72, "mean_angstrom": 2.86, "film_atoms": 15, "film_atoms_near_the_least": 15, "near_means_within_angstrom": 0.35}, "N–Y": {"least_angstrom": 3.35, "mean_angstrom": 3.76, "film_atoms": 15, "film_atoms_near_the_least": 6, "near_means_within_angstrom": 0.35}, "N–O": {"least_angstrom": 4.05, "mean_angstrom": 4.3, "film_atoms": 15, "film_atoms_near_the_least": 10, "near_means_within_angstrom": 0.35}, "Ti–F": {"least_angstrom": 2.33, "mean_angstrom": 2.93, "film_atoms": 15, "film_atoms_near_the_least": 5, "near_means_within_angstrom": 0.35}, "Ti–Y": {"least_angstrom": 3.77, "mean_angstrom": 3.91, "film_atoms": 15, "film_atoms_near_the_least": 14, "near_means_within_angstrom": 0.35}, "Ti–O": {"least_angstrom": 4.23, "mean_angstrom": 4.45, "film_atoms": 15, "film_atoms_near_the_least": 13, "near_means_within_angstrom": 0.35}}, "in_the_top_angstrom_of_a_cell_of_the_bare_face": "1 F", "area_angstrom2": 124.1, "film_principal_strains": [-0.0184, -0.0555], "angle_as_laid_between_film_shortest_in_plane_bond_and_face_shortest_repeat_degrees": 12.2, "k_mesh": [4, 2, 1], "electron_barrier_with_HSE06_edges_eV": 1.61, "ceramic_HSE06_gap_on_its_mesh_eV": 6.66, "barrier_range_over_the_middle_atoms_eV": 0.28, "barrier_definition": "The bulk's HSE06 conduction edge, lined up on the electrostatic potential at the slab's middle atoms, less the slab's r²SCAN+rVV10 Fermi level. The range is the span of those atoms' line-ups. That span is between single sites of a thin, relaxed slab, and isn't the mean's error. In 173 test designs the innermost atoms alone moved the mean by at most about 0.25 eV.", "bulk_HSE06_and_r2SCAN_edges_seconds_on_16_CPUs": 13, "crystals": ["YOF is indexed in R-3m, with a = 3.786 Å, c = 18.834 Å, as DFT relaxed it. It started from the Crystallography Open Database's entry 2106385, which PET-MAD relaxed first."], "structure_relaxed_by_PET_MAD": {"cell_angstrom": [[0.0, 6.558, 0.0], [-18.93, 0.0, 0.0], [0.0, 0.0, 31.268]], "elements": ["F", "F", "F", "F", "F", "F", "F", "F", "F", "F", "Y", "Y", "Y", "Y", "Y", "Y", "Y", "Y", "Y", "Y", "O", "O", "O", "O", "O", "O", "O", "O", "O", "O", "O", "O", "O", "O", "O", "O", "O", "O", "O", "O", "Y", "Y", "Y", "Y", "Y", "Y", "Y", "Y", "Y", "Y", "F", "F", "F", "F", "F", "F", "F", "F", "F", "F", "F", "F", "F", "F", "F", "F", "F", "F", "F", "F", "Y", "Y", "Y", "Y", "Y", "Y", "Y", "Y", "Y", "Y", "O", "O", "O", "O", "O", "O", "O", "O", "O", "O", "O", "O", "O", "O", "O", "O", "O", "O", "O", "O", "Y", "Y", "Y", "Y", "Y", "Y", "Y", "Y", "Y", "Y", "F", "F", "F", "F", "F", "F", "F", "F", "F", "F", "Ti", "Ti", "Ti", "Ti", "Ti", "Ti", "Ti", "Ti", "Ti", "Ti", "Ti", "Ti", "Ti", "Ti", "Ti", "N", "N", "N", "N", "N", "N", "N", "N", "N", "N", "N", "N", "N", "N", "N", "Ti", "Ti", "Ti", "Ti", "Ti", "Ti", "Ti", "Ti", "Ti", "Ti", "Ti", "Ti", "Ti", "Ti", "Ti", "N", "N", "N", "N", "N", "N", "N", "N", "N", "N", "N", "N", "N", "N", "N", "Ti", "Ti", "Ti", "Ti", "Ti", "Ti", "Ti", "Ti", "Ti", "Ti", "Ti", "Ti", "Ti", "Ti", "Ti", "N", "N", "N", "N", "N", "N", "N", "N", "N", "N", "N", "N", "N", "N", "N", "Ti", "Ti", "Ti", "Ti", "Ti", "Ti", "Ti", "Ti", "Ti", "Ti", "Ti", "Ti", "Ti", "Ti", "Ti", "N", "N", "N", "N", "N", "N", "N", "N", "N", "N", "N", "N", "N", "N", "N"], "positions_angstrom": [[-17.038, 3.278, 5.5], [-15.145, 6.556, 5.5], [-13.252, 3.278, 5.5], [-11.359, 6.556, 5.5], [-9.466, 3.278, 5.5], [-7.573, 6.556, 5.5], [-5.68, 3.278, 5.5], [-3.787, 6.556, 5.5], [-1.894, 3.278, 5.5], [-0.001, 6.556, 5.5], [-15.144, 4.37, 6.562], [-13.252, 1.092, 6.562], [-11.358, 4.37, 6.562], [-9.466, 1.092, 6.562], [-7.572, 4.37, 6.562], [-5.68, 1.092, 6.562], [-3.786, 4.37, 6.562], [-1.894, 1.092, 6.562], [-0.0, 4.37, 6.562], [-17.038, 1.092, 6.562], [-13.252, 5.464, 7.126], [-11.359, 2.185, 7.126], [-9.466, 5.464, 7.126], [-7.573, 2.185, 7.126], [-5.68, 5.464, 7.126], [-3.787, 2.185, 7.126], [-1.894, 5.464, 7.126], [-0.001, 2.185, 7.126], [-17.038, 5.464, 7.126], [-15.145, 2.185, 7.126], [-15.144, 4.371, 8.813], [-13.251, 1.092, 8.813], [-11.358, 4.371, 8.813], [-9.465, 1.092, 8.813], [-7.572, 4.371, 8.813], [-5.679, 1.092, 8.813], [-3.786, 4.371, 8.813], [-1.893, 1.092, 8.813], [-0.0, 4.371, 8.813], [-17.037, 1.092, 8.813], [-13.251, 5.464, 9.375], [-11.358, 2.185, 9.375], [-9.465, 5.464, 9.375], [-7.572, 2.185, 9.375], [-5.679, 5.464, 9.375], [-3.786, 2.185, 9.375], [-1.893, 5.464, 9.375], [-0.0, 2.185, 9.375], [-17.037, 5.464, 9.375], [-15.144, 2.185, 9.375], [-17.037, 3.279, 10.426], [-15.144, 0.0, 10.426], [-13.251, 3.279, 10.426], [-11.358, 0.0, 10.426], [-9.465, 3.279, 10.426], [-7.572, 0.0, 10.426], [-5.679, 3.279, 10.426], [-3.786, 0.0, 10.426], [-1.893, 3.279, 10.426], [0.0, 0.0, 10.426], [-13.255, 5.505, 11.869], [-11.356, 2.219, 11.848], [-9.447, 5.488, 11.845], [-7.575, 2.207, 11.835], [-5.689, 5.463, 11.825], [-3.796, 2.166, 11.834], [-1.887, 5.427, 11.848], [0.009, 2.161, 11.845], [-17.049, 5.441, 11.862], [-15.142, 2.202, 11.88], [-17.031, 3.259, 12.854], [-15.122, 6.589, 12.872], [-13.23, 3.338, 12.855], [-11.342, 6.606, 12.844], [-9.444, 3.318, 12.824], [-7.58, 6.568, 12.836], [-5.695, 3.264, 12.83], [-3.807, 6.54, 12.789], [-1.916, 3.227, 12.834], [-0.021, 6.51, 12.823], [-15.16, 4.413, 13.467], [-13.227, 1.157, 13.474], [-11.329, 4.422, 13.424], [-9.455, 1.136, 13.427], [-7.528, 4.398, 13.463], [-5.703, 1.085, 13.416], [-3.812, 4.343, 13.402], [-1.895, 1.06, 13.41], [-0.013, 4.291, 13.475], [-17.061, 1.05, 13.447], [-16.971, 3.196, 15.197], [-15.106, 6.639, 15.227], [-13.211, 3.44, 15.162], [-11.294, 6.589, 15.17], [-9.431, 3.338, 15.101], [-7.62, 6.598, 15.196], [-5.667, 3.209, 15.224], [-3.813, 6.534, 15.038], [-2.005, 3.208, 15.182], [-0.06, 6.47, 15.13], [-15.158, 4.41, 15.679], [-13.18, 1.205, 15.702], [-11.286, 4.425, 15.657], [-9.458, 1.188, 15.657], [-7.55, 4.393, 15.705], [-5.675, 1.033, 15.647], [-3.821, 4.414, 15.607], [-1.934, 1.012, 15.651], [-0.034, 4.284, 15.67], [-17.125, 1.006, 15.638], [-13.087, 5.95, 17.135], [-11.278, 2.271, 16.731], [-9.363, 5.288, 17.056], [-7.779, 2.353, 17.049], [-5.703, 5.461, 16.709], [-3.934, 1.543, 17.151], [-2.052, 5.415, 16.813], [-0.067, 2.137, 16.668], [-17.048, 5.405, 16.685], [-14.612, 2.458, 17.154], [-10.485, 7.753, 19.479], [-9.217, 5.137, 19.3], [-7.931, 9.052, 19.3], [-13.009, 6.383, 19.316], [-11.738, 10.336, 19.498], [-16.784, 7.746, 19.539], [-15.537, 5.126, 19.518], [-14.286, 9.043, 19.312], [-19.285, 6.448, 19.523], [-18.031, 10.376, 19.531], [-23.056, 7.796, 19.305], [-21.79, 5.153, 19.444], [-20.534, 9.082, 19.51], [-25.591, 6.435, 19.472], [-24.332, 10.404, 19.482], [-8.576, 7.097, 19.237], [-7.297, 4.484, 19.225], [-24.957, 8.417, 19.261], [-11.112, 5.764, 19.283], [-9.846, 9.708, 19.254], [-14.912, 7.067, 19.267], [-13.641, 4.433, 19.298], [-12.38, 8.381, 19.282], [-17.409, 5.793, 19.349], [-16.17, 9.722, 19.302], [-21.156, 7.127, 19.283], [-19.897, 4.479, 19.286], [-18.651, 8.41, 19.344], [-23.687, 5.808, 19.285], [-22.427, 9.771, 19.265], [-9.818, 9.719, 21.491], [-8.572, 7.096, 21.477], [-7.325, 4.47, 21.47], [-12.378, 8.384, 21.499], [-11.098, 5.775, 21.491], [-16.129, 9.712, 21.536], [-14.863, 7.092, 21.514], [-13.621, 4.456, 21.509], [-18.67, 8.411, 21.555], [-17.405, 5.785, 21.556], [-22.457, 9.731, 21.504], [-21.206, 7.111, 21.507], [-19.935, 4.481, 21.531], [-24.977, 8.414, 21.478], [-23.707, 5.808, 21.504], [-10.466, 7.747, 21.489], [-9.204, 5.128, 21.442], [-7.937, 9.062, 21.442], [-12.988, 6.421, 21.453], [-11.724, 10.359, 21.496], [-16.768, 7.75, 21.523], [-15.509, 5.125, 21.512], [-14.251, 9.052, 21.458], [-19.301, 6.446, 21.522], [-18.033, 10.376, 21.524], [-23.084, 7.769, 21.455], [-21.82, 5.142, 21.486], [-20.561, 9.073, 21.513], [-25.608, 6.444, 21.488], [-24.348, 10.387, 21.493], [-10.463, 7.754, 23.656], [-9.201, 5.132, 23.656], [-7.939, 9.066, 23.656], [-12.987, 6.443, 23.656], [-11.725, 10.378, 23.656], [-16.773, 7.754, 23.656], [-15.511, 5.132, 23.656], [-14.249, 9.066, 23.656], [-19.297, 6.443, 23.656], [-18.035, 10.378, 23.656], [-23.083, 7.754, 23.656], [-21.821, 5.132, 23.656], [-20.559, 9.066, 23.656], [-25.607, 6.443, 23.656], [-24.345, 10.378, 23.656], [-8.57, 7.099, 23.656], [-7.308, 4.476, 23.656], [-24.976, 8.41, 23.656], [-11.094, 5.787, 23.656], [-9.832, 9.722, 23.656], [-14.88, 7.099, 23.656], [-13.618, 4.476, 23.656], [-12.356, 8.41, 23.656], [-17.404, 5.787, 23.656], [-16.142, 9.722, 23.656], [-21.19, 7.099, 23.656], [-19.928, 4.476, 23.656], [-18.666, 8.41, 23.656], [-23.714, 5.787, 23.656], [-22.452, 9.722, 23.656], [-9.832, 9.722, 25.768], [-8.57, 7.099, 25.768], [-7.308, 4.476, 25.768], [-12.356, 8.41, 25.768], [-11.094, 5.787, 25.768], [-16.142, 9.722, 25.768], [-14.88, 7.099, 25.768], [-13.618, 4.476, 25.768], [-18.666, 8.41, 25.768], [-17.404, 5.787, 25.768], [-22.452, 9.722, 25.768], [-21.19, 7.099, 25.768], [-19.928, 4.476, 25.768], [-24.976, 8.41, 25.768], [-23.714, 5.787, 25.768], [-10.463, 7.754, 25.768], [-9.201, 5.132, 25.768], [-7.939, 9.066, 25.768], [-12.987, 6.443, 25.768], [-11.725, 10.378, 25.768], [-16.773, 7.754, 25.768], [-15.511, 5.132, 25.768], [-14.249, 9.066, 25.768], [-19.297, 6.443, 25.768], [-18.035, 10.378, 25.768], [-23.083, 7.754, 25.768], [-21.821, 5.132, 25.768], [-20.559, 9.066, 25.768], [-25.607, 6.443, 25.768], [-24.345, 10.378, 25.768]]}, "structure_relaxed_by_DFT": {"cell_angstrom": [[0.0, 6.558, 0.0], [-18.93, 0.0, 0.0], [0.0, 0.0, 31.268]], "elements": ["F", "F", "F", "F", "F", "F", "F", "F", "F", "F", "Y", "Y", "Y", "Y", "Y", "Y", "Y", "Y", "Y", "Y", "O", "O", "O", "O", "O", "O", "O", "O", "O", "O", "O", "O", "O", "O", "O", "O", "O", "O", "O", "O", "Y", "Y", "Y", "Y", "Y", "Y", "Y", "Y", "Y", "Y", "F", "F", "F", "F", "F", "F", "F", "F", "F", "F", "F", "F", "F", "F", "F", "F", "F", "F", "F", "F", "Y", "Y", "Y", "Y", "Y", "Y", "Y", "Y", "Y", "Y", "O", "O", "O", "O", "O", "O", "O", "O", "O", "O", "O", "O", "O", "O", "O", "O", "O", "O", "O", "O", "Y", "Y", "Y", "Y", "Y", "Y", "Y", "Y", "Y", "Y", "F", "F", "F", "F", "F", "F", "F", "F", "F", "F", "Ti", "Ti", "Ti", "Ti", "Ti", "Ti", "Ti", "Ti", "Ti", "Ti", "Ti", "Ti", "Ti", "Ti", "Ti", "N", "N", "N", "N", "N", "N", "N", "N", "N", "N", "N", "N", "N", "N", "N", "Ti", "Ti", "Ti", "Ti", "Ti", "Ti", "Ti", "Ti", "Ti", "Ti", "Ti", "Ti", "Ti", "Ti", "Ti", "N", "N", "N", "N", "N", "N", "N", "N", "N", "N", "N", "N", "N", "N", "N", "Ti", "Ti", "Ti", "Ti", "Ti", "Ti", "Ti", "Ti", "Ti", "Ti", "Ti", "Ti", "Ti", "Ti", "Ti", "N", "N", "N", "N", "N", "N", "N", "N", "N", "N", "N", "N", "N", "N", "N", "Ti", "Ti", "Ti", "Ti", "Ti", "Ti", "Ti", "Ti", "Ti", "Ti", "Ti", "Ti", "Ti", "Ti", "Ti", "N", "N", "N", "N", "N", "N", "N", "N", "N", "N", "N", "N", "N", "N", "N"], "positions_angstrom": [[-17.038, 3.278, 5.5], [-15.145, 6.556, 5.5], [-13.252, 3.278, 5.5], [-11.359, 6.556, 5.5], [-9.466, 3.278, 5.5], [-7.573, 6.556, 5.5], [-5.68, 3.278, 5.5], [-3.787, 6.556, 5.5], [-1.894, 3.278, 5.5], [-0.001, 6.556, 5.5], [-15.144, 4.37, 6.562], [-13.252, 1.092, 6.562], [-11.358, 4.37, 6.562], [-9.466, 1.092, 6.562], [-7.572, 4.37, 6.562], [-5.68, 1.092, 6.562], [-3.786, 4.37, 6.562], [-1.894, 1.092, 6.562], [-0.0, 4.37, 6.562], [-17.038, 1.092, 6.562], [-13.252, 5.464, 7.126], [-11.359, 2.185, 7.126], [-9.466, 5.464, 7.126], [-7.573, 2.185, 7.126], [-5.68, 5.464, 7.126], [-3.787, 2.185, 7.126], [-1.894, 5.464, 7.126], [-0.001, 2.185, 7.126], [-17.038, 5.464, 7.126], [-15.145, 2.185, 7.126], [-15.144, 4.371, 8.813], [-13.251, 1.092, 8.813], [-11.358, 4.371, 8.813], [-9.465, 1.092, 8.813], [-7.572, 4.371, 8.813], [-5.679, 1.092, 8.813], [-3.786, 4.371, 8.813], [-1.893, 1.092, 8.813], [-0.0, 4.371, 8.813], [-17.037, 1.092, 8.813], [-13.251, 5.464, 9.375], [-11.358, 2.185, 9.375], [-9.465, 5.464, 9.375], [-7.572, 2.185, 9.375], [-5.679, 5.464, 9.375], [-3.786, 2.185, 9.375], [-1.893, 5.464, 9.375], [-0.0, 2.185, 9.375], [-17.037, 5.464, 9.375], [-15.144, 2.185, 9.375], [-17.037, 3.279, 10.426], [-15.144, 0.0, 10.426], [-13.251, 3.279, 10.426], [-11.358, 0.0, 10.426], [-9.465, 3.279, 10.426], [-7.572, 0.0, 10.426], [-5.679, 3.279, 10.426], [-3.786, 0.0, 10.426], [-1.893, 3.279, 10.426], [0.0, 0.0, 10.426], [-13.254, 5.482, 11.796], [-11.351, 2.203, 11.786], [-9.443, 5.476, 11.786], [-7.567, 2.197, 11.785], [-5.687, 5.457, 11.78], [-3.794, 2.163, 11.789], [-1.889, 5.427, 11.799], [-0.007, 2.163, 11.798], [-17.053, 5.434, 11.806], [-15.15, 2.192, 11.818], [-17.024, 3.254, 12.87], [-15.13, 6.575, 12.864], [-13.229, 3.311, 12.835], [-11.338, 6.586, 12.837], [-9.443, 3.301, 12.83], [-7.578, 6.557, 12.848], [-5.694, 3.258, 12.849], [-3.809, 6.529, 12.813], [-1.916, 3.226, 12.852], [-0.024, 6.507, 12.84], [-15.144, 4.402, 13.424], [-13.226, 1.12, 13.41], [-11.329, 4.406, 13.378], [-9.45, 1.121, 13.392], [-7.542, 4.385, 13.429], [-5.698, 1.079, 13.4], [-3.811, 4.338, 13.385], [-1.907, 1.051, 13.399], [-0.008, 4.298, 13.445], [-17.073, 1.046, 13.403], [-16.957, 3.194, 15.128], [-15.119, 6.641, 15.13], [-13.196, 3.36, 15.054], [-11.294, 6.576, 15.094], [-9.442, 3.309, 15.06], [-7.612, 6.578, 15.124], [-5.683, 3.219, 15.143], [-3.831, 6.501, 15.027], [-1.994, 3.214, 15.115], [-0.055, 6.477, 15.097], [-15.095, 4.396, 15.672], [-13.195, 1.161, 15.672], [-11.314, 4.414, 15.64], [-9.452, 1.144, 15.662], [-7.574, 4.377, 15.711], [-5.689, 1.051, 15.668], [-3.824, 4.371, 15.636], [-1.952, 1.017, 15.67], [-0.023, 4.295, 15.668], [-17.104, 1.017, 15.634], [-13.179, 5.643, 16.731], [-11.296, 2.234, 16.635], [-9.413, 5.367, 16.836], [-7.701, 2.276, 16.831], [-5.721, 5.458, 16.63], [-3.865, 1.812, 16.871], [-2.022, 5.411, 16.686], [-0.066, 2.149, 16.548], [-17.021, 5.394, 16.554], [-14.708, 2.396, 16.943], [-10.493, 7.749, 19.32], [-9.222, 5.13, 19.208], [-7.934, 9.053, 19.209], [-13.014, 6.395, 19.294], [-11.75, 10.338, 19.346], [-16.78, 7.747, 19.387], [-15.537, 5.122, 19.376], [-14.289, 9.04, 19.238], [-19.286, 6.448, 19.365], [-18.03, 10.373, 19.385], [-23.052, 7.796, 19.248], [-21.784, 5.162, 19.303], [-20.536, 9.085, 19.354], [-25.596, 6.433, 19.299], [-24.337, 10.395, 19.316], [-8.582, 7.094, 19.112], [-7.303, 4.477, 19.051], [-24.957, 8.41, 19.114], [-11.123, 5.763, 19.144], [-9.852, 9.706, 19.132], [-14.907, 7.064, 19.152], [-13.645, 4.437, 19.188], [-12.387, 8.376, 19.166], [-17.412, 5.789, 19.254], [-16.171, 9.719, 19.186], [-21.159, 7.13, 19.113], [-19.898, 4.476, 19.144], [-18.655, 8.408, 19.254], [-23.689, 5.807, 19.185], [-22.433, 9.767, 19.173], [-9.823, 9.715, 21.326], [-8.571, 7.092, 21.312], [-7.321, 4.468, 21.3], [-12.372, 8.39, 21.344], [-11.093, 5.772, 21.332], [-16.132, 9.708, 21.391], [-14.873, 7.092, 21.372], [-13.625, 4.452, 21.365], [-18.674, 8.409, 21.404], [-17.406, 5.78, 21.409], [-22.454, 9.727, 21.348], [-21.199, 7.107, 21.357], [-19.938, 4.482, 21.381], [-24.98, 8.41, 21.312], [-23.71, 5.8, 21.338], [-10.468, 7.744, 21.364], [-9.204, 5.125, 21.331], [-7.94, 9.058, 21.331], [-12.989, 6.421, 21.366], [-11.727, 10.36, 21.376], [-16.776, 7.746, 21.399], [-15.512, 5.122, 21.397], [-14.252, 9.05, 21.36], [-19.301, 6.445, 21.392], [-18.037, 10.373, 21.4], [-23.086, 7.764, 21.35], [-21.826, 5.138, 21.369], [-20.563, 9.072, 21.388], [-25.608, 6.44, 21.352], [-24.348, 10.384, 21.359], [-10.466, 7.748, 23.538], [-9.204, 5.125, 23.538], [-7.942, 9.06, 23.538], [-12.99, 6.437, 23.538], [-11.728, 10.371, 23.538], [-16.776, 7.748, 23.538], [-15.514, 5.125, 23.538], [-14.252, 9.06, 23.538], [-19.3, 6.437, 23.538], [-18.038, 10.371, 23.538], [-23.086, 7.748, 23.538], [-21.824, 5.125, 23.538], [-20.562, 9.06, 23.538], [-25.61, 6.437, 23.538], [-24.348, 10.371, 23.538], [-8.573, 7.092, 23.538], [-7.311, 4.469, 23.538], [-24.979, 8.404, 23.538], [-11.097, 5.781, 23.538], [-9.835, 9.715, 23.538], [-14.883, 7.092, 23.538], [-13.621, 4.469, 23.538], [-12.359, 8.404, 23.538], [-17.407, 5.781, 23.538], [-16.145, 9.715, 23.538], [-21.193, 7.092, 23.538], [-19.931, 4.469, 23.538], [-18.669, 8.404, 23.538], [-23.717, 5.781, 23.538], [-22.455, 9.715, 23.538], [-9.835, 9.715, 25.65], [-8.573, 7.092, 25.65], [-7.311, 4.469, 25.65], [-12.359, 8.404, 25.65], [-11.097, 5.781, 25.65], [-16.145, 9.715, 25.65], [-14.883, 7.092, 25.65], [-13.621, 4.469, 25.65], [-18.669, 8.404, 25.65], [-17.407, 5.781, 25.65], [-22.455, 9.715, 25.65], [-21.193, 7.092, 25.65], [-19.931, 4.469, 25.65], [-24.979, 8.404, 25.65], [-23.717, 5.781, 25.65], [-10.466, 7.748, 25.65], [-9.204, 5.125, 25.65], [-7.942, 9.06, 25.65], [-12.99, 6.437, 25.65], [-11.728, 10.371, 25.65], [-16.776, 7.748, 25.65], [-15.514, 5.125, 25.65], [-14.252, 9.06, 25.65], [-19.3, 6.437, 25.65], [-18.038, 10.371, 25.65], [-23.086, 7.748, 25.65], [-21.824, 5.125, 25.65], [-20.562, 9.06, 25.65], [-25.61, 6.437, 25.65], [-24.348, 10.371, 25.65]]}, "notes_on_the_results": {"warnings": ["The ceramic's top, from which the height is taken, is at its highest F, and 0.22 Å above the bare face's. Of the atoms in its outer 1 Å, 4 of 10 F have risen by 0.12 to 0.22 Å and 2 of 10 F have sunk by 0.16 to 0.17 Å. The rest have kept their heights within 0.1 Å."]}, "run_times": ["search of a film's placings with PET-MAD (240 atoms): 158 s on 16 vCPUs (AMD EPYC).", "r²SCAN+rVV10 relaxation of a slab, 5 runs (120 to 240 atoms): 79 to 2,209 s each on 16 vCPUs (AMD EPYC, Intel Xeon).", "r²SCAN+rVV10 levels of a slab (240 atoms): 500 s on 16 vCPUs (Intel Xeon)."]}